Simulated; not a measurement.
{"formula": "CaAg3In2", "space_group": "Cmcm", "property": "optical response and colour of a metal", "method": {"name": "r²SCAN", "program": "dft", "known_error": "In our tests on 21 metals, its reflectance near 633 nm missed the measured one by 4 percentage points in the median, but by 19 to 28 in copper, TiN and AuAl₂, and in an earlier test by 38 in VN."}, "notes": ["The spectrum is that of independent particles, without local fields or spin–orbit coupling. The free electrons' damping isn't calculated, but taken as 0.1 eV. The transitions between bands are smeared by 0.1 eV, and their lifetimes, which would smooth peaks and dips, are left out.", "A reflectance is a flat surface's at normal incidence, and the colour is that of its mirror reflection in daylight. They and ε are means over polarisations. The film is free-standing and has that mean ε, and the sunlight is AM1.5G. The sphere is far smaller than the wavelength, and a value for a range is a mean over photon energy.", "r²SCAN puts the filled d bands of Ag too high, so any transitions from them begin too low, in a true metal by some tenths of an eV.", "The lowest plasmon is taken as the first energy at which ε₁ rises through zero with an ε₂ under 2, or under 5 if that zero is sharp. The strongest peak of energy loss can lie far higher. Over 8 eV ε₁ often grazes zero, so the plasmon can be many eV wide, and another zero could have counted. Its energy hasn't been tested against measurement."], "caution": "The crystal's structure or ground state is in some doubt; see the notes after the results.", "structure": {"cell": {"a": 10.74, "b": 8.484, "c": 6.064}, "sites": [["Ca", "4c", 0, 0.1519, 0.25], ["Ag", "4c", 0, 0.5179, 0.25], ["Ag", "8g", 0.1344, 0.793, 0.25], ["In", "8e", 0.2772, 0, 0]], "relaxed_in": "r²SCAN", "starting_structure": "a guess, made by putting other elements into a known structure and scaling its cell"}, "values": {"unscreened_plasma_energy_of_free_electrons_eV": 4.93, "least_unscreened_plasma_energy_over_polarisations_eV": 4.4, "polarisation_of_plasmon_and_onset": "along c", "lowest_plasmon_eV": 9.74, "interband_onset_eV": null, "reflectance_percent": {"450 nm": 69, "550 nm": 72, "633 nm": 72, "650 nm": 71}, "permittivity_at_633_nm": {"ε1": -15, "ε2": 18}, "interband_ε2": {"0.5 eV": 107, "0.75 eV": 64, "1 eV": 38, "1.25 eV": 25, "1.5 eV": 20, "2 eV": 17, "3 eV": 6.0, "5 eV": 3.7}, "plasmonic_quality_−ε1/ε2_at_633_nm": 0.83, "colour_CIELAB": {"L*": 88, "a*": -1, "b*": 2, "C*": 2}, "sunlight_absorbed_by_an_opaque_piece_percent": 26, "daylight_through_a_10_nm_film_percent": 26, "width_of_hyperbolic_range_eV": 0.0, "absorption_of_a_small_sphere_in_water_um2_per_um3": {"400 to 700 nm": 19, "700 to 1350 nm": 3.8}, "mean_interband_ε2_from_800_to_2500_nm": 45}, "ground_state": {"method": "r²SCAN", "program": "dft", "energy_above_hull_meV_per_atom": 111, "magnetic_order": "none"}, "notes_on_the_results": {"notes": ["The free electrons' plasma energy is 4.93 eV (4.4 along a, 4.8 along b and 5.5 along c). The plasmon is given for light polarised along c, where the crystal conducts best. With the transitions between bands, the lowest plasmon lies at 9.74 eV, where that polarisation's ε₁ rises through zero and ε₂, with the free electrons' part, is 1.0.", "For light polarised along c, the ε₂ of the transitions between bands is already over 1 at 0.3 eV, the lowest energy that is looked at, so no onset is given. A clear window, in which it stays under 1 just above the plasmon, is looked for only where the plasmon lies under 5 eV.", "The absorption of a small sphere of it in water has no strong, clear peak between 0.5 and 5 eV, but rises to 130 μm² per μm³ by 5 eV. The sphere's plasmon needs ε₁ near −3.5 and a small ε₂.", "The remaining notes are on the crystal's structure and ground state.", "The crystal's relaxation moved far from the starting structure.", "Another structure of this formula, one from Alexandria in space group C2/m, lies 77 meV per atom below the crystal."]}, "run_times": {"this_property": ["r²SCAN single point with independent-particle optics (12 atoms, 240 k-points, 120-point k-mesh for the optics, 183 bands, k·p interpolation between the k-points): 3.0 min on 4 vCPUs (Intel Xeon)."]}}